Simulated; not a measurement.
{"fragment": "SiBr2", "formula": "SiBr2", "face": "tetragonal WSi₂(112)", "about": "Part of a network of reactions for the thermal atomic layer deposition of WSi2 on itself. The slab was cut from the crystal at rev-vdW-DF2's lattice (a = 3.226, c = 7.858 Å), and is 8.4 Å thick, with its lowest 57% of atoms held and Si outermost. In rev-vdW-DF2 it had the lowest surface energy of 19 endings of 9 low-index faces that aren't polar, each in its smallest cell, at chemical potentials midway between those of the film's equilibria with its two neighbouring solids. In rev-vdW-DF2's tests of this slab with Cl, CO and an adatom, a finer k-mesh than the energies' moved an energy of adsorption by up to 0.005 eV (0.3%), a wider cell (where the site was the same) by 0.04 eV (2.4%), and more held layers by 0.09 eV (5.5%), where the percentages are of those energies' mean size. Its outer atoms shift off their symmetric places, in patterns that lie within 0.02 eV a cell of one another. The film is taken to be this form of the crystal, though it may grow in another, or be amorphous.", "method": "Plane-wave PAW DFT. rev-vdW-DF2 made the structures and vibrations, from starts that learned potentials proposed, and r²SCAN+rVV10, optB88-vdW and RPBE are single points on those structures. optB88-vdW is close kin to rev-vdW-DF2, so their agreement shows little, and RPBE has no dispersion, so it binds large fragments too weakly. A star marks what is adsorbed. Each fragment is alone in its cell on a clean face, where a film that grows is crowded and rough. Energies are electronic, with no zero-point energy unless they say so. The slab is W24Si60, with its lowest 48 atoms held, in a cell of 1.24 nm² by 25 Å, with a dipole correction. Its k-mesh is 2×2 shifted for structures and 3×3 for energies, which are extrapolated from a Gaussian smearing of 0.2 eV. Each energy had a search for lower electronic states. rev-vdW-DF2's also tested for a magnet, and the other methods have spin only where it found one. Free molecules and solids were relaxed in rev-vdW-DF2 too, in cells and meshes of their own, and each method has one cutoff for them and the slab. Atoms count as bonded within 1.22 times the sum of their covalent radii plus 0.1 Å, and hollows of different stacking aren't told apart. Wavenumbers are with the slab held still, so by the reduced mass the stretch of a bond to one of its atoms is too low, by up to about half where that atom is much the lighter.", "search": "The learned potential PET-MAD relaxed 112 starts, which were made by docking it at random sites. It then tried 64 changes to the lowest. Another learned potential relaxed 144 more starts. DFT relaxed 5 of the proposed structures.", "known_errors": ["Against 9 binding energies of H, O and small molecules on Ru, Rh and Ir, derived from measurements, the mean absolute error was 0.33 eV (29% of the mean size) in rev-vdW-DF2, 0.49 (43%) in r²SCAN+rVV10, 0.33 (29%) in optB88-vdW and 0.29 (25%) in RPBE. In rev-vdW-DF2, all of them were too strong. RPBE's error is mostly that of NH₃ and two alkanes, which it binds too weakly or not at all. In rev-vdW-DF2, 7 differences between them of over 0.2 eV (0.61 on average) were 25% off, and 100% had the right sign. So rev-vdW-DF2 missed our pass mark (0.2 eV and 25%, with differences under 50% off and 85% right in sign). Trends between faces are barely tested. No measured case had a halogen, a precursor or a large ligand, or was on Mo or a compound.", "A random 75 early fragments were searched again, about three times as hard and from another seed. In rev-vdW-DF2 that found a state over 0.1 eV lower (3% of a mean formation energy) in 6 of them, by at most 0.8 eV. The larger ones among them had had about 50 to 65 starts on PET-MAD, where later ones have 112."], "first_starts_that_became_something_else_on_PET-MAD": {"SiBr* + Br*": 22, "2 Br* + Si*": 8}, "adsorption_energy_eV": {"reaction": "SiBr2(g) → SiBr2*", "rev-vdW-DF2": -2.28, "r²SCAN+rVV10": -2.68, "optB88-vdW": -2.25, "RPBE": -1.47, "range": "1.21 eV, 56% of their mean size (0.43 eV without RPBE)", "signs": "agree"}, "formation_energy_eV": {"reaction": "2 HBr(g) + SiH4(g) → SiBr2* + 3 H2(g)", "rev-vdW-DF2": -2.5, "r²SCAN+rVV10": -2.62, "optB88-vdW": -2.52, "RPBE": -1.6, "range": "1.02 eV, 44% of their mean size (0.12 eV without RPBE)", "signs": "agree"}, "desorption": {"about": "Whole, by detailed balance with an ideal gas, assuming that every collision sticks with no barrier, on 15 sites a nm². It may react sooner. The adsorbate's atoms vibrate harmonically on a rigid slab, with imaginary modes and those under 50 cm⁻¹ raised to that, which understates the entropy of what is loosely bound.", "°C": [200, 300, 400], "rev-vdW-DF2_zero_point_change_on_adsorbing_eV": 0.04, "free_energy_of_adsorption_at_10_Pa_eV": {"rev-vdW-DF2": [-0.93, -0.66, -0.39], "r²SCAN+rVV10": [-1.32, -1.06, -0.79], "optB88-vdW": [-0.89, -0.63, -0.36], "RPBE": [-0.11, 0.16, 0.42]}, "log10_rate_constant_per_s": {"rev-vdW-DF2": [-6.1, -2.1, 0.7], "r²SCAN+rVV10": [-10.3, -5.6, -2.2], "optB88-vdW": [-5.8, -1.8, 1.0], "RPBE": [2.6, 5.1, 6.8], "range": [12.9, 10.7, 9.0], "range_without_RPBE": [4.5, 3.8, 3.2]}}, "in_rev-vdW-DF2": {"bonded": "Si to 1 Si and 1 W", "bonds_to_the_slab_Å": {"Si2–Si(s)": [2.27], "Si2–W(s)": [2.54]}, "own_bonds_Å": {"Br1–Si2": 2.27, "Si2–Br3": 2.26}, "bader_charge_e": -0.12, "bader_charges_e": {"Br1": -0.63, "Si2": 1.15, "Br3": -0.64}, "work_function_eV": {"clean": 4.63, "with_it": 4.9}, "d_band_centre_of_the_bonded_atoms_when_clean_eV": -0.31, "largest_move_of_a_slab_atom_Å": 0.27, "wavenumbers_cm-1": "25 44 45 80 87 153 269 393 438", "poses_and_their_eV_above_it_on_the_structures_mesh": [["Si to 1 Si and 1 W", 0.0], ["Si to 1 Si and 1 W", 0.05], ["Si to 2 Si", 0.16], ["Si to 3 Si", 0.26], ["Br to 1 Si; Si to 2 Si and 1 W", 0.47]], "structure_Å": "Br1 0.00 0.00 2.72; Si2 -1.60 0.85 1.34; Br3 -2.84 2.21 2.64; W(s) -1.20 1.24 -1.15; Si(s) -2.74 -0.71 0.13"}, "run_times": ["a search for a fragment's poses with the learned potential PET-MAD (87 atoms): 432 s on 16 vCPUs (AMD EPYC).", "relaxations with a learned potential, and not DFT (87 atoms): 17 s on one shared H100.", "rev-vdW-DF2 relaxation of a slab, 6 runs (84 to 87 atoms): 26 to 233 s each on 16 vCPUs (AMD EPYC, Intel Xeon).", "rev-vdW-DF2 single point on a slab, with a search for lower electronic states, 3 runs (84 to 87 atoms): 16 to 277 s each on 16 vCPUs (AMD EPYC).", "r²SCAN+rVV10 single point on a slab, with a search for lower electronic states, 2 runs (84 to 87 atoms): 82 to 115 s each on 16 vCPUs (AMD EPYC).", "optB88-vdW single point on a slab, with a search for lower electronic states, 2 runs (84 to 87 atoms): 29 to 31 s each on 16 vCPUs (AMD EPYC).", "RPBE single point on a slab, with a search for lower electronic states, 2 runs (84 to 87 atoms): 19 to 20 s each on 16 vCPUs (AMD EPYC).", "rev-vdW-DF2 force constants of an adsorbate by finite differences in the DFT code (87 atoms): 536 s on 16 vCPUs (Intel Xeon)."]}